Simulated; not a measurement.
{"formula": "Ag2Zr(PO4)2", "space_group": "P-3", "property": "lattice thermal conductivity", "of": {"temperature_K": 300}, "method": {"name": "harmonic phonons by finite displacements in r²SCAN", "program": "Our DFT code for the forces and phonopy 4.13 for the interpolation, with our own scripts for the force constants and sums", "known_error": "In our tests of r²SCAN, 11 of 136 crystals with a measured structure had an imaginary mode, and in 7 crystals whose lowest mode was at 20i to 73i cm⁻¹, VASP's lay within 9 cm⁻¹ of it."}, "notes": ["The remaining notes are on the crystal's structure and ground state.", "r²SCAN puts Cu's and Ag's filled d levels too high, so such a compound's gap is typically 0.8 to 1.5 eV too narrow, and can close."], "caution": "Some of these results are doubtful; see the notes after them.", "structure": {"cell": {"a": 5.044, "c": 8.418}, "sites": [["Ag", "2d", "1/3", "2/3", 0.3471], ["Zr", "1a", 0, 0, 0], ["P", "2d", "1/3", "2/3", 0.7886], ["O", "2d", "1/3", "2/3", 0.6105], ["O", "6g", 0.0654, 0.3631, 0.8544]], "relaxed_in": "r²SCAN", "starting_structure": "a calculated one, made by putting other elements into a structure from the Materials Project or the Crystallography Open Database and relaxing it with the learned potential PET-OMat"}, "values": {"conductivity_W_per_m_K": null}, "ground_state": {"method": "r²SCAN", "program": "our DFT code", "energy_above_hull_meV_per_atom": 51, "magnetic_order": "none"}, "notes_on_the_results": {"notes": ["No conductivity was calculated, since the Boltzmann equation needs every phonon to be real.", "There are imaginary modes at 1 of the 4 wavevectors that were calculated. The lowest calculated mode is 42i cm⁻¹ at L. It has 65% of its kinetic energy on O and 16% on Zr. O moves furthest. So the crystal would distort at 0 K, unless zero-point motion prevents it. Heat can make such a structure stable, which harmonic phonons can't show."]}, "run_times": {"this_property": ["Our DFT code, r²SCAN single point, 15 runs (13 atoms, 96 k-points): 9 to 20 s each on 4 vCPUs (AMD EPYC), summing to 4.4 min.", "Our DFT code, r²SCAN single point, 50 runs (26 atoms, 48 k-points): 10 to 19 s each on 16 vCPUs (AMD EPYC), summing to 11 min.", "Our DFT code, r²SCAN DFPT permittivity and Born charges with their ground state (13 atoms, 75 k-points, further k-points of its own for the field's response): 8 s on 16 vCPUs (AMD EPYC).", "phonopy, phonon spectrum and thermal properties from given force constants (13 atoms): 17 s on 4 vCPUs (Intel Xeon).", "phonopy, phonon density of states from given force constants (13 atoms): 7 s on 4 vCPUs (Intel Xeon).", "Together these used 3.2 vCPU-hours."]}}